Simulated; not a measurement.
{"formula": "Bi6Ti3TeO18", "space_group": "P1", "property": "point defect", "of": {"defect": "Pb on Bi's site", "site": ["Bi", "1a", 0, 0, 0]}, "method": {"name": "HSE06 supercell at one k-point, with the atoms held where r²SCAN left them after a search in PBEsol, and corrected for its size", "program": "VASP 6.6.1, with our DFT code for the band gap and the permittivities, and pydefect 0.10.1 for the correction"}, "notes": ["Charges from +1 to −1 were calculated, in a supercell of 112 atoms whose images lie 10.8 Å apart. There, at one mean-value k-point, away from Γ, VASP relaxed ten defect structures with PBEsol, and then, with r²SCAN, the best at each charge that the defect held. A relaxation stops, often at its first step in the second functional, once it is predicted to gain under 4 meV more in the first or 8 meV in the second, and that gain is counted. One that runs out of steps may have up to 50 meV left. The size correction (after Kumagai and Oba) uses a static permittivity of 50 to 73 by axis. Of three sites it is on the one that is lowest at a charge of −1, by 0.08 and 0.12 eV in PBEsol. Its other charges were started only there, and on another site its levels may differ. Of the six sites that Bi has, only three were calculated.", "Spin–orbit coupling is left out, and could move a level in the 6p shell of Pb by half an eV or more, though hardly one in its 6s shell.", "Only the nearest neighbours are listed, so longer bonds may be left out.", "In such a compound of Bi and Ti, HSE06's gap may be too wide as well as too narrow, and the levels' depths err with it."], "caution": "Some of these results are doubtful; see the notes after them.", "values": {"host_band_gap_eV": 3.75, "stable_charges": null, "transition_levels": [{"charges": "+1/-1", "above_valence_band_eV": null, "below_conduction_band_eV": null}]}, "structure": {"cell": {"a": 5.355, "b": 5.39, "c": 13.001, "alpha": 90.06, "beta": 101.88, "gamma": 90.17}, "sites": [["Bi", "1a", 0, 0, 0], ["Bi", "1a", 0.069, 0.4882, 0.2043], ["Bi", "1a", 0.2771, 0.4822, 0.6084], ["Bi", "1a", 0.4698, 0.5054, 0.0008], ["Bi", "1a", 0.6044, -0.0001, 0.2019], ["Bi", "1a", 0.7654, 0.0079, 0.6141], ["Ti", "1a", 0.1909, 0.0474, 0.4177], ["Ti", "1a", 0.3586, 0.0377, 0.7761], ["Ti", "1a", 0.8703, 0.5439, 0.7802], ["Te", "1a", 0.6909, 0.5577, 0.4242], ["O", "1a", 0.0495, 0.0741, 0.2794], ["O", "1a", 0.0679, 0.281, 0.7287], ["O", "1a", 0.1135, 0.7778, 0.7322], ["O", "1a", 0.2752, 0.2644, 0.098], ["O", "1a", 0.287, 0.7645, 0.0971], ["O", "1a", 0.3372, 0.0809, 0.5824], ["O", "1a", 0.3895, 0.3635, 0.4119], ["O", "1a", 0.3886, 0.0427, 0.9122], ["O", "1a", 0.4837, 0.8557, 0.4077], ["O", "1a", 0.5686, 0.3401, 0.7514], ["O", "1a", 0.6441, 0.84, 0.7543], ["O", "1a", 0.6802, 0.5479, 0.2782], ["O", "1a", 0.6973, 0.5858, 0.5755], ["O", "1a", 0.7744, 0.2676, 0.0978], ["O", "1a", 0.7858, 0.7655, 0.0991], ["O", "1a", 0.9228, 0.287, 0.4628], ["O", "1a", 0.9734, 0.5407, 0.9157], ["O", "1a", 0.9861, 0.7785, 0.452]], "relaxed_in": "r²SCAN", "starting_structure": "a guess, made by putting other elements into another crystal's structure, and relaxing or resizing it with learned potentials"}, "ground_state": {"method": "r²SCAN", "program": "our DFT code", "energy_above_hull_meV_per_atom": 0, "magnetic_order": "none"}, "notes_on_the_results": {"notes": ["VASP then ran HSE06 on four of the defect's structures and on the perfect cell, with the atoms held. Those are the states that were stable in r²SCAN or might become so, and the hybrid hasn't tested any other charge. The valence-band top is the perfect cell's highest level, moved by r²SCAN's step from its k-point to the true top, and the gap of 3.7 eV is HSE06's by our DFT code. These values leave out spin–orbit coupling, which narrows the ground state's gap by 0.03 eV.", "The study in r²SCAN has these doubts. At a charge of +1, but for the move of the valence-band top to HSE06's, holes are bound hardly more deeply than in the perfect crystal, if at all, and may lie on the host. So that charge isn't counted. Whether a charge more positive than −1 is stable isn't known, since that turns on an energy that this method can't give. The hybrid ran only on its structures, so a level beside a charge of +1 isn't settled here either.", "As the Fermi level rises through the gap, the defect's charge seems to go from +1 to −1. (+1/−1) isn't settled, and came out 0.87 eV above the valence-band top and 2.88 eV below the conduction-band bottom. It takes more than one electron at once (negative U), and there the charge 0 lies 0.22 eV higher.", "Counting from the valence-band top, the study from r²SCAN's energies, in the same gap, has (+1/−1) at 0.94 eV. Not all of that study's levels are settled.", "At a charge of −1, it has 6 O at 2.41 to 2.83 Å, where Bi had 6 O at 2.19 to 2.70 Å. At a charge of +1, it has 6 O at 2.14 to 2.32 Å, where Bi had 5 O at 2.19 to 2.58 Å.", "The remaining notes are on the crystal's structure and ground state.", "Without spin–orbit coupling, a wide gap in r²SCAN of an oxide of Bi is typically within about 10% of the measured edge of absorption."], "on_the_method": {"known_error": "Only two deep acceptors' levels were checked, which were 0.06 and 0.13 eV deeper than measured."}}, "run_times": {"this_property": ["Our DFT code, r²SCAN single point (28 atoms, 30 k-points): 14 s on 16 vCPUs (AMD EPYC).", "Our DFT code, HSE06 single point with band energies (28 atoms, 30 k-points, bands at 5 k-points): 8.2 min on 16 vCPUs (AMD EPYC).", "Our DFT code, r²SCAN single point with band energies (28 atoms, 60 k-points, bands at 4 k-points): 24 s on 16 vCPUs (AMD EPYC).", "Our DFT code, r²SCAN DFPT Γ-point phonons, permittivity and Born charges with their ground state (28 atoms, 40 k-points, further k-points of its own for the field's response): 3.9 min on 16 vCPUs (AMD EPYC).", "Our DFT code, r²SCAN DFPT Γ-point phonons with their ground state (28 atoms, 168 k-points): 23 min on 16 vCPUs (AMD EPYC).", "pydefect, finite-size charge corrections, 19 runs: 2 to 6 s each on 4 vCPUs, summing to 60 s.", "Its runs, timed or not, include those on the perfect crystal, and the semilocal search for the defect's structures."]}}